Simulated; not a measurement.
{"material": "amorphous SiO₂/largely crystalline HfO₂ with an oxide layer of 75% Ce and 25% Ga", "family": "dipole layers between amorphous silica and largely crystalline hafnia", "design": {"dopant": "Ce", "codopant": "Ga", "share": 25}, "added_cations_1e14_per_cm2": {"Ce": 5.44, "Ga": 1.81}, "method": "Learned potentials made this structure. NEP89 quenched the two films, and PET-MAD relaxed them, and then, with every mass set to 25 u, melted the middle of the stack at 5000 K, held it at 3200 K for 4.5 ps, cooled it to 1400 K in 9 ps and then to 100 K, and relaxed it. r²SCAN at 500 eV (PAW, Γ point, dipole correction) then relaxed it for up to 12 steps, towards 0.12 eV/Å. Atoms tagged 0 stayed where the potentials put them, and those tagged 2 moved as one body. The undoped stacks' and crystalline oxides' values were calculated beforehand in the DFT code, with the same PAW files. A threshold shift is the vacuum step of a blank, which is the same stack with a layer of HfO₂, less this stack's.", "check_against_measurements": "This method missed its check: for six elements, differences between mean shifts were 0.32 V off, where 0.25 was allowed and predicting no change gives 0.44. That supports a large change's direction, and not its size. The other quantities are unchecked. No measured shift was compared for Ce. No measured shift was compared for Ga.", "limits": "There is no silicon channel, gate metal or fixed charge, and the layer was put at the interface by hand. The potentials have no explicit long-range electrostatics. PET-MAD's energies favour large dipoles more than r²SCAN's do, so it probably exaggerates differences between layers. The slab's free faces can set its gap. The melt's height is fixed by an assumed volume for each oxide, which the added thickness mostly repeats.", "note": "This is one small glass. Its step scatters from glass to glass by 0.6 to 1.2 V, depending on the layer, so only the mean of many is a prediction. A state's shares are as the DFT code divides it among the atoms, and another division would give other shares.", "zero_of_the_shifts": "The blank only adds HfO₂ to HfO₂, which should shift nothing, yet its vacuum step lies 0.26 ± 0.05 V from that of the stack with no layer, for an unknown cause. So the zero of these shifts is unsure by about that much, and those from the blank were mostly more negative than the measured ones.", "threshold_shift_of_all_cells_V": {"mean": -0.463, "standard_error": 0.065, "cells": 123, "mean_from_the_stack_with_no_layer": -0.201}, "r2SCAN": {"vacuum_step_hafnia_less_silica_eV": -1.01, "slab_gap_eV": 1.164, "highest_filled_state_shares": {"O": 0.94, "Si": 0.0, "Hf": 0.05, "Ce": 0.01, "Ga": 0.0}, "lowest_empty_state_shares": {"O": 0.04, "Si": 0.0, "Hf": 0.0, "Ce": 0.96, "Ga": 0.0}, "threshold_shift_V": -0.686, "largest_force_left_eV_per_angstrom": 0.099, "dopants": {"Ce": {"effective_coordination_number": 4.92, "oxygen_bond_angstrom": 2.229, "share_of_its_oxygens_on_Si": 0.35, "share_of_its_oxygens_on_Hf": 0.52}, "Ga": {"effective_coordination_number": 4.37, "oxygen_bond_angstrom": 1.901, "share_of_its_oxygens_on_Si": 0.75, "share_of_its_oxygens_on_Hf": 0.0}}, "Si_O_Si_bridges": 41, "oxygens_on_one_Si": 14, "O_O_bonds": 0}, "structure_from_the_learned_potentials": {"cell_angstrom": [10.5, 10.5, 29.0], "elements": "O O O O O Si Si O O O O O O O Si O O Si O O O Si Si Si Si O O Si O O O Si O Si O O O O O O O Si O O O Si O Si O O Si Si O O Si O Si O O Si Si O O O Si O Si O O Si O Si O O O O Hf Hf O Hf Hf O O O O O O O O Hf O O Hf Hf O Hf O Hf Hf O O O Hf O Hf Hf O Hf O Hf O O O O Hf O Hf Hf O Hf O Hf O Hf O O O O O O O O O O O O O O O Hf Hf Hf O O Ce O Ce O O Ga Ce O Ga Ce O O O O O O Ce O O O O Ce O", "tags": "00010000110000011110000101110100111110010010011010111110110100111001111021121221221111122221212221111121122211212212122211121112221211222121211211111111111111111111111", "positions_angstrom": [[8.595, 2.858, 5.134], [7.49, 2.323, 7.445], [4.572, 2.184, 7.729], [4.454, 6.781, 11.881], [8.938, 7.068, 8.386], [7.246, 3.088, 6.036], [4.482, 1.883, 6.14], [7.182, 4.684, 6.318], [7.958, 3.336, 11.962], [3.816, 3.481, 14.99], [0.291, 10.341, 7.799], [3.583, 8.041, 5.682], [9.866, 8.601, 6.093], [5.073, 6.066, 6.247], [10.054, 2.414, 5.737], [10.277, 4.529, 11.849], [1.918, 6.003, 11.926], [4.904, 2.04, 9.314], [6.18, 2.907, 9.924], [5.875, 2.416, 5.456], [7.478, 7.368, 6.284], [3.532, 6.531, 6.286], [8.811, 2.454, 8.367], [4.182, 8.392, 11.915], [6.568, 6.095, 6.821], [8.675, 3.656, 9.388], [2.345, 0.283, 9.807], [4.786, 3.642, 13.65], [2.935, 6.519, 7.807], [3.412, 5.165, 9.944], [10.207, 0.818, 5.399], [3.209, 9.513, 6.27], [5.953, 4.693, 14.064], [9.047, 8.341, 11.146], [5.425, 2.294, 13.088], [3.877, 4.309, 12.459], [8.983, 1.134, 9.27], [2.65, 5.409, 5.473], [6.499, 6.269, 8.442], [4.943, 0.39, 9.437], [4.184, 0.282, 5.895], [2.167, 3.931, 6.014], [0.916, 5.566, 9.533], [8.343, 9.506, 7.911], [10.048, 2.59, 7.347], [7.699, 6.61, 9.443], [3.598, 2.511, 10.182], [9.527, 10.202, 8.809], [7.476, 5.412, 10.527], [0.786, 3.398, 5.31], [3.456, 5.549, 11.542], [2.616, 1.451, 10.931], [9.853, 9.392, 10.189], [3.832, 8.678, 10.338], [0.531, 5.752, 11.112], [2.064, 4.099, 7.648], [3.609, 9.896, 9.32], [2.985, 8.74, 12.955], [1.741, 9.798, 5.675], [7.476, 3.781, 10.486], [8.673, 8.107, 7.117], [3.147, 9.31, 7.872], [10.09, 7.074, 11.385], [5.527, 9.296, 12.305], [6.125, 0.474, 15.437], [3.262, 2.797, 5.609], [2.335, 5.307, 8.719], [7.668, 7.9, 10.41], [8.664, 8.85, 12.608], [9.13, 3.99, 12.912], [4.755, 3.956, 17.858], [0.245, 10.005, 6.209], [4.08, 2.789, 23.799], [7.614, 8.027, 18.121], [10.041, 1.822, 17.871], [1.639, 2.788, 23.86], [8.998, 1.113, 19.589], [2.788, 4.538, 23.434], [9.288, 8.037, 21.845], [3.351, 4.763, 16.539], [0.2, 6.287, 22.335], [9.329, 9.793, 23.795], [5.262, 2.749, 20.142], [4.774, 6.242, 20.158], [3.44, 0.697, 12.136], [5.242, 9.783, 20.17], [1.619, 1.04, 14.696], [9.328, 2.792, 23.798], [6.887, 2.79, 23.852], [2.787, 1.037, 23.433], [6.568, 1.04, 22.034], [10.483, 6.302, 20.076], [8.034, 4.539, 23.426], [4.036, 4.377, 19.738], [1.639, 9.786, 23.858], [0.202, 2.789, 22.329], [9.291, 1.046, 21.842], [1.173, 2.938, 18.691], [1.368, 9.511, 18.517], [10.272, 4.502, 18.241], [6.233, 9.711, 16.406], [2.701, 2.812, 20.053], [2.787, 8.036, 23.435], [9.664, 2.97, 14.057], [3.76, 1.047, 19.745], [5.45, 6.29, 22.325], [6.564, 4.54, 22.035], [8.035, 8.039, 23.427], [2.518, 9.617, 16.706], [6.404, 2.618, 17.971], [4.04, 1.04, 21.848], [2.397, 4.89, 18.54], [6.888, 6.29, 23.851], [4.081, 9.792, 23.805], [8.927, 7.954, 19.61], [4.039, 8.044, 21.848], [3.939, 8.076, 19.754], [8.037, 1.04, 23.425], [1.316, 1.039, 22.044], [0.203, 9.787, 22.328], [2.738, 9.781, 19.983], [8.968, 4.663, 19.837], [2.248, 6.438, 16.314], [5.45, 2.789, 22.326], [7.681, 4.062, 16.851], [2.223, 7.636, 18.822], [10.378, 2.772, 20.268], [1.314, 4.54, 22.048], [1.641, 6.287, 23.866], [4.083, 6.29, 23.802], [0.003, 10.038, 19.956], [6.888, 9.79, 23.853], [7.862, 3.007, 19.471], [2.066, 1.076, 18.348], [9.285, 4.546, 21.843], [4.037, 4.544, 21.845], [9.329, 6.289, 23.806], [8.002, 9.763, 19.971], [1.316, 8.034, 22.046], [6.522, 9.598, 18.446], [5.449, 9.79, 22.329], [0.847, 6.314, 17.916], [1.724, 3.252, 16.666], [6.566, 8.041, 22.036], [6.87, 5.952, 15.411], [10.365, 8.108, 18.031], [2.969, 1.311, 16.202], [8.684, 5.302, 13.802], [0.527, 8.874, 14.332], [7.088, 8.808, 13.676], [1.378, 10.354, 13.046], [10.187, 5.817, 16.129], [5.092, 0.523, 12.991], [9.626, 3.484, 16.175], [4.774, 1.137, 18.033], [4.871, 6.115, 16.302], [6.906, 0.133, 14.037], [4.802, 8.377, 18.01], [8.174, 7.729, 14.922], [5.697, 7.774, 14.485], [4.119, 8.232, 15.928], [1.211, 1.657, 11.66], [7.876, 6.225, 19.936], [7.48, 0.9, 18.207], [6.338, 1.936, 16.018], [10.108, 7.081, 14.358], [4.537, 0.245, 14.858]]}, "structure_after_r2SCAN": {"cell_angstrom": [10.5, 10.5, 29.0], "elements": "O O O O O Si Si O O O O O O O Si O O Si O O O Si Si Si Si O O Si O O O Si O Si O O O O O O O Si O O O Si O Si O O Si Si O O Si O Si O O Si Si O O O Si O Si O O Si O Si O O O O Hf Hf O Hf Hf O O O O O O O O Hf O O Hf Hf O Hf O Hf Hf O O O Hf O Hf Hf O Hf O Hf O O O O Hf O Hf Hf O Hf O Hf O Hf O O O O O O O O O O O O O O O Hf Hf Hf O O Ce O Ce O O Ga Ce O Ga Ce O O O O O O Ce O O O O Ce O", "tags": "00010000110000011110000101110100111110010010011010111110110100111001111021121221221111122221212221111121122211212212122211121112221211222121211211111111111111111111111", "positions_angstrom": [[8.595, 2.858, 5.134], [7.49, 2.323, 7.445], [4.572, 2.184, 7.729], [4.486, 6.839, 11.813], [8.938, 7.068, 8.386], [7.246, 3.088, 6.036], [4.482, 1.883, 6.14], [7.182, 4.684, 6.318], [7.988, 3.332, 11.914], [3.918, 3.5, 14.866], [0.291, 10.341, 7.799], [3.583, 8.041, 5.682], [9.866, 8.601, 6.093], [5.073, 6.066, 6.247], [10.054, 2.414, 5.737], [10.31, 4.553, 11.79], [1.936, 6.075, 11.886], [4.899, 2.049, 9.31], [6.186, 2.915, 9.894], [5.875, 2.416, 5.456], [7.478, 7.368, 6.284], [3.532, 6.531, 6.286], [8.811, 2.454, 8.367], [4.211, 8.446, 11.927], [6.568, 6.095, 6.821], [8.674, 3.679, 9.358], [2.3, 0.386, 9.714], [4.861, 3.683, 13.517], [2.935, 6.519, 7.807], [3.423, 5.186, 9.923], [10.207, 0.818, 5.399], [3.209, 9.513, 6.27], [6.036, 4.715, 13.927], [9.075, 8.35, 11.11], [5.446, 2.352, 12.869], [3.879, 4.381, 12.416], [8.982, 1.136, 9.276], [2.65, 5.409, 5.473], [6.499, 6.269, 8.442], [4.911, 0.398, 9.455], [4.184, 0.282, 5.895], [2.167, 3.931, 6.014], [0.917, 5.588, 9.502], [8.343, 9.506, 7.911], [10.048, 2.59, 7.347], [7.699, 6.617, 9.44], [3.601, 2.564, 10.161], [9.527, 10.202, 8.809], [7.48, 5.423, 10.525], [0.786, 3.398, 5.31], [3.476, 5.618, 11.499], [2.597, 1.506, 10.875], [9.891, 9.39, 10.166], [3.658, 8.755, 10.407], [0.557, 5.782, 11.073], [2.064, 4.099, 7.648], [3.551, 9.936, 9.32], [3.141, 8.759, 13.118], [1.741, 9.798, 5.675], [7.474, 3.791, 10.456], [8.673, 8.107, 7.117], [3.147, 9.31, 7.872], [10.112, 7.091, 11.356], [5.568, 9.359, 12.165], [6.254, 0.612, 15.229], [3.262, 2.797, 5.609], [2.335, 5.307, 8.719], [7.684, 7.909, 10.407], [8.747, 8.901, 12.562], [9.156, 4.014, 12.836], [4.846, 4.06, 17.616], [0.245, 10.005, 6.209], [4.211, 2.887, 23.555], [7.734, 8.116, 17.886], [10.14, 1.919, 17.647], [1.769, 2.886, 23.616], [9.095, 1.196, 19.38], [2.918, 4.636, 23.19], [9.419, 8.135, 21.601], [3.406, 4.857, 16.342], [0.33, 6.385, 22.091], [9.459, 9.891, 23.552], [5.388, 2.842, 19.875], [4.896, 6.34, 19.9], [3.422, 0.696, 12.048], [5.355, 9.889, 19.911], [1.674, 1.135, 14.591], [9.459, 2.89, 23.554], [7.017, 2.888, 23.609], [2.917, 1.135, 23.189], [6.698, 1.138, 21.791], [10.602, 6.405, 19.828], [8.164, 4.637, 23.183], [4.154, 4.478, 19.51], [1.769, 9.884, 23.614], [0.332, 2.887, 22.086], [9.421, 1.144, 21.598], [1.298, 3.031, 18.508], [1.483, 9.593, 18.296], [10.394, 4.571, 18.055], [6.416, 9.832, 16.161], [2.832, 2.908, 19.835], [2.918, 8.134, 23.192], [9.723, 2.979, 13.946], [3.866, 1.124, 19.525], [5.58, 6.388, 22.081], [6.694, 4.638, 21.792], [8.165, 8.137, 23.184], [2.617, 9.715, 16.488], [6.501, 2.731, 17.796], [4.171, 1.138, 21.604], [2.504, 5.0, 18.338], [7.018, 6.388, 23.607], [4.211, 9.89, 23.561], [9.04, 8.057, 19.38], [4.169, 8.142, 21.604], [4.074, 8.172, 19.501], [8.168, 1.138, 23.181], [1.446, 1.137, 21.8], [0.333, 9.885, 22.085], [2.851, 9.855, 19.75], [9.063, 4.755, 19.618], [2.265, 6.5, 16.064], [5.58, 2.887, 22.082], [7.739, 4.204, 16.728], [2.359, 7.718, 18.567], [10.492, 2.847, 20.036], [1.444, 4.638, 21.804], [1.771, 6.385, 23.622], [4.214, 6.388, 23.558], [0.11, 10.126, 19.713], [7.019, 9.888, 23.609], [7.976, 3.095, 19.28], [2.162, 1.166, 18.151], [9.416, 4.644, 21.599], [4.167, 4.642, 21.602], [9.459, 6.387, 23.563], [8.104, 9.854, 19.742], [1.446, 8.132, 21.803], [6.642, 9.684, 18.191], [5.58, 9.888, 22.086], [0.942, 6.402, 17.746], [1.827, 3.348, 16.48], [6.696, 8.139, 21.792], [6.933, 5.997, 15.303], [10.481, 8.197, 17.792], [3.104, 1.428, 16.044], [8.713, 5.313, 13.736], [0.562, 8.953, 14.271], [7.198, 8.903, 13.631], [1.38, 10.419, 13.002], [10.237, 5.814, 15.964], [5.14, 0.578, 12.799], [9.71, 3.536, 16.039], [4.844, 1.238, 17.779], [4.878, 6.23, 16.061], [7.019, 0.252, 13.824], [4.912, 8.493, 17.738], [8.281, 7.768, 14.846], [5.816, 7.826, 14.302], [4.137, 8.318, 15.651], [1.21, 1.732, 11.625], [7.995, 6.331, 19.71], [7.57, 1.013, 18.002], [6.477, 2.071, 15.813], [10.184, 7.123, 14.273], [4.654, 0.371, 14.688]]}, "run_times": ["melt and quench of 2 cells with the learned potential PET-MAD, 64 runs (167 atoms): 2,063 to 5,001 s each on 4 vCPUs (AMD EPYC, Intel Xeon).", "r²SCAN relaxation, 128 runs (167 atoms): 434 to 13,799 s each on 16 vCPUs (AMD EPYC, Intel Xeon).", "HSE06 single point, 4 runs (167 atoms): 563 to 1,136 s each on 16 vCPUs (AMD EPYC, Intel Xeon)."]}